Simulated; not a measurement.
{"material": "amorphous Y₆₄Lu₃₆ oxide", "family": "amorphous high-κ oxides", "design": {"base": "Y", "second": "Lu", "second_percent": 36, "third": null, "third_percent": 0, "fourth": null, "fourth_percent": 0, "nitrogen": 0}, "nominal_atomic_percent": {"Lu": 14.4, "O": 60.0, "Y": 25.6}, "method": "One cell of this glass, which learned potentials quenched from the melt and DFT then relaxed. One cell's values scatter about the glass's. Springs kept the hot anions from pairing. So fast a quench leaves more disorder than a real glass has, and the composition may really crystallise or unmix. VASP then calculated the cells in r²SCAN+rVV10 at one k-point, without spin. A cell counts as relaxed if no force is over 0.15 eV/Å. A learned potential proposes how the ions follow a strain or a field, and directions in which it slides are pinned. That can leave one cell's modulus a fifth too high. The moduli are Voigt's averages, an upper bound. Neighbours are counted within 1.32 times the cation's usual distance to its three nearest anions, and their means are over the cations. The mean bond length averages each kind of bond's median. The formation energy is from the elements' crystals and molecules, whose runs had their own cutoff and k-meshes, with no correction. The electrons' responses are plain r²SCAN's. The spectrum is of independent electrons on a finer mesh, with the empty bands raised by HSE06's shift. Tauc's line is fitted where α is 30,000 to 200,000 per cm, and no gap is given where it ends well below the cells' lowest transitions. The index is at 633 nm, from ε∞ in a finite field, with that spectrum's dispersion.", "check_against_measurements": {"summary": "Against measurements on dense films and bulk glasses of oxides and oxynitrides, this method's mean error, and its root-mean-square error in a change, were: density 1% low and 5% (45 cases); Young's modulus 18% low and 21% (29 cases); index 1% high and 3% (34 cases); dielectric constant κ 3% low and 37% (76 cases); Tauc gap 13% low and 23% (31 cases, and 1 with no value). Over amorphous materials of all sorts, they were 1% high and 2% for 50 bond lengths, and 1% high and 13% for 53 coordination numbers. No formation energy or thermal conductivity was compared.", "properties": {"density": {"bar": "met", "least_change_taken_as_resolved": "12%"}, "Young's modulus": {"bar": "missed, with an error in a change of 21% (23% among films), against a bar of 11% and 64% for predicting no change", "least_change_taken_as_resolved": "26%"}, "refractive index": {"bar": "missed, with an error in a change of 4.1% among films, against a bar of 3.5% and 19% for predicting no change", "least_change_taken_as_resolved": "7%"}, "dielectric constant κ": {"bar": "missed, with an error in a change of 37% (45% among films), against a bar of 15% and 90% for predicting no change", "least_change_taken_as_resolved": "57%"}, "Tauc gap": {"bar": "missed, with an error in a change of 23%, against a bar of 9% and 39% for predicting no change", "least_change_taken_as_resolved": "26%"}, "mean bond length": {"bar": "missed, with an error in a change of 2.7% among films, against a bar of 2% and 22% for predicting no change", "least_change_taken_as_resolved": "4%"}, "mean coordination number": {"bar": "missed, with an error in a change of 13% (15% among films), against a bar of 10% and 69% for predicting no change", "least_change_taken_as_resolved": "17%"}}}, "atoms_in_the_cell": {"Lu": 15, "O": 60, "Y": 25}, "density_g_per_cm3": 6.604, "youngs_modulus_gpa": 92.557, "mean_coordination": 5.925, "mean_bond_length_angstrom": 2.254, "formation_energy_ev_per_atom": -3.762, "static_dielectric_constant": 17.237, "refractive_index": 1.99, "tauc_gap_ev": 5.266, "bulk_modulus_gpa": 100.993, "shear_modulus_gpa": 34.35, "electronic_dielectric_constant": 3.845, "hse06_gap_between_levels_at_gamma_ev": 4.733, "failures": [], "structure_from_the_learned_potential": {"cubic_cell_side_angstrom": 11.365, "positions_angstrom": {"Lu": [[10.983, 9.045, 8.366], [6.291, 5.726, 7.653], [0.63, 0.613, 6.9], [10.3, 3.773, 2.077], [2.626, 1.313, 9.507], [0.947, 4.048, 8.608], [1.336, 4.824, 3.56], [9.397, 6.887, 2.861], [5.784, 5.802, 2.459], [9.459, 8.988, 5.565], [1.268, 1.238, 3.665], [9.128, 0.768, 4.365], [2.881, 6.861, 8.496], [2.314, 7.608, 2.101], [6.125, 8.347, 4.551]], "O": [[8.801, 8.357, 1.28], [3.496, 11.291, 11.003], [0.952, 2.544, 10.36], [9.844, 7.876, 9.908], [6.418, 3.778, 2.994], [3.334, 4.397, 4.201], [9.45, 5.521, 1.065], [2.703, 8.154, 6.508], [10.175, 1.465, 6.161], [1.856, 2.278, 7.675], [5.242, 10.002, 6.063], [9.435, 2.528, 0.631], [10.028, 10.803, 9.215], [0.69, 11.017, 0.316], [4.597, 7.118, 3.596], [9.607, 2.132, 9.048], [7.109, 8.215, 9.592], [7.446, 0.633, 3.111], [9.129, 2.758, 3.602], [7.119, 11.233, 9.193], [1.223, 7.973, 9.331], [8.305, 10.013, 7.018], [5.212, 4.49, 6.355], [1.313, 5.658, 1.474], [10.539, 5.143, 3.769], [7.389, 6.826, 3.516], [7.897, 9.658, 4.258], [2.072, 11.312, 5.534], [0.95, 3.056, 2.175], [10.886, 0.072, 3.407], [3.841, 2.872, 10.369], [10.633, 8.437, 3.768], [4.343, 0.561, 8.421], [7.457, 1.39, 5.842], [10.518, 5.015, 9.722], [4.809, 6.084, 9.218], [4.089, 8.856, 8.952], [1.948, 5.379, 10.018], [5.439, 9.973, 3.168], [1.817, 6.878, 4.121], [4.86, 2.11, 4.859], [6.208, 10.03, 0.211], [1.536, 10.844, 8.603], [2.017, 9.596, 2.912], [5.448, 1.294, 1.402], [2.59, 5.152, 7.145], [8.191, 4.642, 6.46], [6.197, 6.38, 0.465], [0.751, 8.29, 0.786], [3.536, 8.607, 0.666], [3.048, 1.085, 2.701], [6.219, 7.476, 6.544], [11.176, 9.986, 6.35], [11.078, 4.715, 7.069], [10.086, 7.632, 7.002], [9.144, 11.026, 0.764], [6.803, 2.854, 10.882], [4.187, 4.517, 1.286], [1.063, 2.97, 4.949], [7.667, 5.325, 9.33]], "Y": [[2.163, 3.87, 0.333], [4.339, 2.786, 2.761], [7.422, 10.057, 2.061], [10.238, 3.651, 5.489], [5.285, 4.465, 10.697], [8.421, 9.863, 10.401], [3.907, 10.714, 1.765], [7.429, 2.223, 1.69], [3.523, 6.354, 5.377], [3.24, 3.207, 6.13], [10.648, 0.997, 10.789], [3.391, 10.269, 7.304], [2.022, 9.635, 10.651], [0.245, 6.596, 10.884], [5.507, 0.788, 10.462], [5.218, 8.155, 10.722], [8.256, 6.785, 11.017], [8.811, 3.625, 10.218], [6.757, 3.42, 5.217], [6.435, 9.378, 7.82], [5.892, 0.198, 4.731], [8.591, 0.711, 7.746], [10.948, 9.863, 1.825], [1.288, 9.021, 4.873], [9.516, 5.852, 7.91]]}}, "structure_relaxed_by_dft": {"cubic_cell_side_angstrom": 11.345, "positions_angstrom": {"Lu": [[10.966, 9.055, 8.353], [6.305, 5.735, 7.622], [0.6, 0.631, 6.882], [10.342, 3.737, 2.029], [2.619, 1.321, 9.476], [0.941, 4.064, 8.565], [1.332, 4.777, 3.57], [9.41, 6.845, 2.81], [5.758, 5.793, 2.468], [9.43, 8.928, 5.577], [1.296, 1.162, 3.648], [9.053, 0.683, 4.36], [2.865, 6.864, 8.492], [2.29, 7.591, 2.109], [6.136, 8.351, 4.573]], "O": [[8.81, 8.365, 1.246], [3.478, 11.285, 10.971], [0.962, 2.561, 10.342], [9.807, 7.881, 9.859], [6.402, 3.773, 2.986], [3.331, 4.382, 4.18], [9.469, 5.499, 0.997], [2.698, 8.118, 6.514], [10.101, 1.439, 6.132], [1.847, 2.283, 7.649], [5.228, 9.946, 6.06], [9.433, 2.523, 0.59], [10.016, 10.821, 9.226], [0.682, 11.01, 0.349], [4.585, 7.117, 3.635], [9.637, 2.156, 8.988], [7.083, 8.233, 9.611], [7.321, 0.66, 3.105], [9.116, 2.701, 3.531], [7.102, 11.235, 9.198], [1.206, 7.968, 9.341], [8.368, 9.956, 7.12], [5.173, 4.575, 6.284], [1.245, 5.612, 1.482], [10.498, 5.098, 3.75], [7.4, 6.87, 3.476], [7.894, 9.767, 4.304], [2.07, 11.254, 5.545], [1.042, 2.981, 2.166], [10.855, 0.028, 3.43], [3.863, 2.872, 10.336], [10.593, 8.403, 3.75], [4.329, 0.571, 8.362], [7.385, 1.348, 5.853], [10.502, 5.029, 9.654], [4.812, 6.099, 9.181], [4.05, 8.843, 8.957], [1.951, 5.396, 10.01], [5.433, 9.916, 3.167], [1.785, 6.842, 4.129], [4.852, 2.163, 4.885], [6.156, 10.024, 0.253], [1.498, 10.824, 8.598], [1.962, 9.575, 2.914], [5.415, 1.329, 1.345], [2.552, 5.132, 7.139], [8.151, 4.596, 6.462], [6.186, 6.379, 0.47], [0.723, 8.271, 0.79], [3.516, 8.591, 0.676], [3.201, 0.973, 2.896], [6.443, 7.513, 6.564], [11.125, 9.991, 6.312], [11.025, 4.669, 7.01], [10.203, 7.574, 6.953], [9.086, 11.058, 0.794], [6.808, 2.875, 10.841], [4.179, 4.532, 1.278], [1.058, 2.898, 4.947], [7.643, 5.32, 9.31]], "Y": [[2.187, 3.886, 0.314], [4.332, 2.776, 2.752], [7.405, 10.034, 2.07], [10.192, 3.591, 5.449], [5.301, 4.482, 10.66], [8.42, 9.868, 10.402], [3.971, 10.688, 1.729], [7.438, 2.215, 1.67], [3.495, 6.317, 5.379], [3.231, 3.189, 6.119], [10.65, 1.013, 10.762], [3.366, 10.233, 7.287], [2.004, 9.627, 10.65], [0.214, 6.582, 10.87], [5.496, 0.838, 10.43], [5.194, 8.144, 10.716], [8.23, 6.791, 10.975], [8.819, 3.634, 10.174], [6.728, 3.397, 5.204], [6.442, 9.4, 7.837], [5.786, 0.206, 4.713], [8.566, 0.725, 7.742], [10.904, 9.839, 1.834], [1.258, 8.993, 4.878], [9.5, 5.846, 7.851]]}}, "run_times": ["melt and quench on the learned potential PET-MAD-S 1.6 (with VASP's single points, to correct its pressure), 6 runs (100 atoms): 8,346 to 21,995 s each on 4 vCPUs (AMD EPYC).", "r²SCAN+rVV10 relaxation in VASP, 6 runs (100 atoms): 1,856 to 4,760 s each on 16 vCPUs (AMD EPYC).", "r²SCAN response to a field in VASP, 4 runs (100 atoms): 1,963 to 5,810 s each on 16 vCPUs (AMD EPYC, Intel Xeon).", "r²SCAN+rVV10 force constants in VASP, 4 runs (100 atoms): 876 to 1,815 s each on 16 vCPUs (AMD EPYC).", "r²SCAN+rVV10 elastic constants in VASP, 6 runs (100 atoms): 1,490 to 3,581 s each on 16 vCPUs (AMD EPYC, Intel Xeon).", "HSE06 levels in VASP, 4 runs (100 atoms): 759 to 1,000 s each on 16 vCPUs (AMD EPYC).", "r²SCAN optical spectrum in VASP, 4 runs (100 atoms): 1,526 to 1,884 s each on 16 vCPUs (AMD EPYC, Intel Xeon)."]}